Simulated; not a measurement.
{"formula": "TbCuGe", "space_group": "P6_3mc", "property": "Bader charges", "method": {"name": "r²SCAN, with Bader's analysis of the density", "program": "our DFT code", "known_error": "In our tests on ten compounds of lanthanides with 4f in the core, our DFT code's charge on the lanthanide was 0.03 to 0.08 e higher than VASP's, and no other element's differed by more."}, "notes": ["A Bader charge is not an oxidation state: in a salt it's usually smaller, and in an alloy it also counts how the atoms share the space.", "Our own script averages the atoms' charges, and gives any maximum of the density on a bond between two like atoms of a non-metal or metalloid to those atoms.", "Electrons between the atoms, as in an electride, count as an atom's unless the density has a maximum there.", "The remaining notes are on the crystal's structure and ground state.", "Tb is calculated as trivalent, with its 4f electrons held in the core, so their moment and levels are left out. Its PAW file is pslibrary's, regenerated with an added f projector that was set by agreement with VASP."], "values": {"mean_charges_e": {"Tb": 1.61, "Cu": -0.45, "Ge": -1.16}, "mean_basin_volumes_Å3": {"Tb": 17.1, "Cu": 16.5, "Ge": 23.7}}, "structure": {"cell": {"a": 4.2, "c": 7.496}, "sites": [["Tb", "2a", 0, 0, 0], ["Cu", "2b", "1/3", "2/3", 0.2361], ["Ge", "2b", "1/3", "2/3", 0.7621]], "relaxed_in": "r²SCAN", "starting_structure": "a calculated one from the Materials Project"}, "ground_state": {"method": "r²SCAN", "program": "our DFT code", "energy_above_hull_meV_per_atom": 0, "magnetic_order_without_4f_moments": "none"}, "run_times": {"this_property": ["Our DFT code, r²SCAN single point with Bader charges (6 atoms, 1,008 k-points): 27 s on 4 vCPUs (AMD EPYC)."]}}